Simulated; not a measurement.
{"formula": "SrMg2O3", "space_group": "Immm", "property": "large polarons", "method": {"name": "r²SCAN, by Fröhlich's model and Feynman's solution of it, from the band masses, the Born charges and the vibrations at Γ", "program": "dft", "known_error": "In our tests on six simple semiconductors and halides, the electrons' coupling lay within 20% of the value that follows from measurements in five (listed by Devreese, arXiv:cond-mat/0004497) and was half of it in CuCl (whose measured phonon we took from memory), and holes, edges of d or f bands and compounds of Pb, Bi or Po weren't tested."}, "notes": ["Masses are in electron masses, at the polar phonons' energy from each band edge, and α is the Fröhlich coupling. The model leaves out short-range forces, which can trap a carrier whatever its α.", "The remaining notes are on the crystal's structure and ground state.", "The gap in r²SCAN is typically 20 to 30% too narrow, by our tests."], "values": {"electron_frohlich_coupling": 2.39, "electron_polaron_binding_meV": 146, "electron_polaron_mass_m_e": 0.71, "hole_frohlich_coupling": 3.95, "hole_polaron_binding_meV": 243, "hole_polaron_mass_m_e": 3.2, "mean_longitudinal_polar_phonon_meV": 59}, "structure": {"cell": {"a": 3.354, "b": 4.139, "c": 10.55}, "sites": [["Sr", "2a", 0, 0, 0], ["Mg", "4i", 0, 0, 0.3104], ["O", "2c", 0.5, 0.5, 0], ["O", "4j", 0.5, 0, 0.2014]], "relaxed_in": "r²SCAN", "starting_structure": "a calculated one from the Open Quantum Materials Database"}, "ground_state": {"method": "r²SCAN", "program": "dft", "energy_above_hull_meV_per_atom": 70, "magnetic_order": "none"}, "notes_on_the_results": {"notes": ["ε∞ is 3.27 and ε₀ is 14.1, and 1/ε∞ − 1/ε₀, as a mean over directions, is 0.234. The longitudinal polar modes that screen most lie between 27 and 83 meV. One mean stands for them only roughly.", "Electrons, at Γ: the conductivity mass is 0.44, and α uses ⟨√m⟩² = 0.43. Summed over the polar modes, α is 2.39, and with a mean phonon of 59 meV the length √(ħ/2mω) is 12.3 Å. The polaron is bound by 146 meV, and its mass is 0.71.", "Holes, at Γ: the conductivity mass is 1.1, and α uses ⟨√m⟩² = 1.2. Summed over the polar modes, α is 3.95, and with a mean phonon of 58 meV the length √(ħ/2mω) is 7.5 Å. The polaron is bound by 243 meV, and its mass is 3.2. With the band's anisotropy, the coupling adds to the polaron's mass, to first order, as α = 4.66 would in a round band. By direction and band, the masses run from about 0.47 to 2.0 or more, so one mass stands for them only roughly. The band is no ellipsoid, and by a rough estimate its warping could change the polaron's mass by a tenth to a fifth.", "Each band within 0.12 eV of an edge is calculated out to 0.4 Å⁻¹ from it, and interpolated smoothly between the calculated directions. The conductivity mass is from the carriers' mean squared speed in those bands, by Boltzmann's weights. Their kT is set to two fifths of the phonons' energy, so that a parabolic band's current would be carried at that energy.", "For the coupling and the range of masses, a band is taken as a parabola in each direction, which understates α and the polaron's mass where it flattens further out. Where it doesn't reach the phonons' energy, the parabola is fitted where it comes nearest to that, and is rough. In the coupling, a split-off band counts by its Boltzmann factor at 300 K, or is left out if it's over 0.04 eV away and flat in some direction. A polaron's mass is the conductivity mass times the factor that Feynman's whole solution gives for the ellipsoid that best fits its band.", "The remaining notes are on the crystal's structure and ground state.", "The crystal's relaxation began in space group Pmmn with 12 atoms in the primitive cell, and ended within 0.03 Å of the higher symmetry of space group Immm."]}, "run_times": {"this_property": ["r²SCAN DFPT Γ-point phonons, permittivity and Born charges with their ground state (6 atoms, 144 k-points, further k-points of its own for the field's response): 24 s on 4 vCPUs (AMD EPYC).", "r²SCAN single point with band energies (6 atoms, 144 k-points, bands at 56 k-points): 7 s on 4 vCPUs (AMD EPYC).", "Together these used 2.1 vCPU-minutes."]}}